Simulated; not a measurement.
{"formula": "BiS2", "space_group": "C2/m", "property": "spin–orbit splittings at the band edges", "method": {"name": "r²SCAN with spin–orbit coupling", "program": "dft", "known_error": "In our tests on 11 semiconductors with no atom heavier than tellurium, r²SCAN's split-off energies were typically 5% under the measured ones (in Carrier and Wei, arXiv:cond-mat/0403409), while its gaps are usually too narrow, and its spin splittings have had only one test against measurement (Sakano et al., arXiv:1205.3005)."}, "notes": ["The bands, and so the gap, were made self-consistent with spin–orbit coupling, with no atom moved.", "The crystal has an inversion, which with time reversal keeps every level twofold, so no band's spins are split.", "Coordinates of k are in the reciprocal axes of the conventional cell.", "The remaining notes are on the crystal's structure and ground state.", "Without spin–orbit coupling, the gap in r²SCAN+rVV10 of a compound of Pb, Bi or Po can be far wider than the real one, as it is in PbTe and Bi₂Te₃.", "With spin–orbit coupling a gap in r²SCAN+rVV10 is usually too narrow, so it needn't be nearer the real one than the gap without."], "values": {"r²SCAN_gap_without_the_coupling_eV": 1.34, "r²SCAN_gap_with_the_coupling_eV": 0.92, "valence_top_at": "near k = (1, 0.28, −0.5)", "conduction_bottom_at": "Γ", "valence_spin_splitting_meV": 0, "valence_spin_splitting_coefficient_α_eV_Å": 0, "conduction_spin_splitting_meV": 0, "conduction_spin_splitting_coefficient_α_eV_Å": 0}, "measured": ["Measured: band gap 1.1 eV (monoclinic high-pressure phase, powder, UV-Vis-NIR spectroscopy)."], "structure": {"cell": {"a": 15.835, "b": 4.021, "c": 11.404, "beta": 127.47}, "sites": [["Bi", "4i", 0.1053, 0, 0.3844], ["Bi", "4i", 0.203, 0, 0.1047], ["S", "4i", 0.1565, 0, 0.841], ["S", "4i", 0.2866, 0, 0.6509], ["S", "4i", 0.4229, 0, 0.4653], ["S", "4i", 0.4642, 0, 0.052]], "relaxed_in": "r²SCAN+rVV10", "starting_structure": "a calculated one from the Materials Project"}, "ground_state": {"method": "r²SCAN+rVV10", "program": "dft", "energy_above_hull_meV_per_atom": 11, "magnetic_order": "none"}, "notes_on_the_results": {"notes": ["Without the coupling, neither edge is a threefold level that lies clear of the other bands, so no split-off energy is given."]}, "run_times": {"this_property": ["r²SCAN single point, 2 runs (12 atoms): 10 s (40 k-points) and 14 s (135 k-points) on 4 vCPUs.", "r²SCAN single point with band energies, 3 runs (12 atoms, 40 k-points): from 8 s (bands at 63 k-points) to 10 s (bands at 68 k-points) on 16 vCPUs (Intel Xeon), summing to 28 s.", "r²SCAN single point with band energies (12 atoms, 40 k-points, bands at 26 k-points): 11 s on 4 vCPUs (AMD EPYC).", "r²SCAN+SOC single point with band energies (12 atoms, 40 k-points, with a search for the band edges): 3.1 min on 16 vCPUs (AMD EPYC).", "Together these used 59 vCPU-minutes."]}}